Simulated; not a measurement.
{"formula": "CaRh2GaSn", "space_group": "P4/nmm", "property": "plasma frequency and Fermi velocity", "method": {"name": "r²SCAN", "program": "The DFT code and BoltzTraP2 26.3.1", "known_error": "In our tests on 28 metals, its plasma frequencies missed the measured ones by 13% in the median and were mostly too high, most of all in the magnets Fe and FeSn, at 1.7 and 2.6 times the measured."}, "notes": ["BoltzTraP2 interpolated the bands from 270 irreducible k-points. The sums over the Fermi surface are at 300 K, without spin–orbit coupling. The plasma frequency is Drude's, unscreened. All electrons are taken to have one mean free path λ, which isn't calculated. Correlations that make electrons heavier are left out."], "values": {"plasma_frequency_eV": 3.8, "rms_fermi_velocity_1e5_m_per_s": 4.81, "resistivity_times_mean_free_path_1e-16_ohm_m2": 17.2, "lowest_plasma_frequency_eV": 3.23, "highest_plasma_frequency_eV": 4.06, "resistivity_times_mean_free_path_along_best_axis_1e-16_ohm_m2": 15.2, "resistivity_times_mean_free_path_along_worst_axis_1e-16_ohm_m2": 23.4}, "structure": {"origin_choice": 2, "cell": {"a": 4.41, "c": 10.143}, "sites": [["Ca", "2c", 0.25, 0.25, 0.2522], ["Rh", "2a", 0.75, 0.25, 0], ["Rh", "2c", 0.25, 0.25, 0.6066], ["Ga", "2b", 0.75, 0.25, 0.5], ["Sn", "2c", 0.25, 0.25, 0.8618]], "relaxed_in": "r²SCAN", "starting_structure": "a calculated one from the Open Quantum Materials Database"}, "ground_state": {"method": "r²SCAN", "program": "dft", "energy_above_hull_meV_per_atom": 29, "magnetic_order": "none"}, "notes_on_the_results": {"notes": ["The plasma frequency is 4.06 eV in the ab plane and 3.23 along c, with a root mean square of 3.80. On their own k-mesh, these sums have 0.47 states per eV and atom at the Fermi level.", "The resistivity times λ is 15.2 × 10⁻¹⁶ Ω m² in the ab plane and 23.4 along c, with a harmonic mean of 17.2."]}, "run_times": {"this_property": ["r²SCAN single point with band energies (10 atoms, 256 k-points, bands at 50 k-points): 22 s on 4 vCPUs (AMD EPYC).", "r²SCAN single point with band energies, 4 runs (10 atoms, 256 k-points): from 11 s (bands at 115 k-points) to 18 s (bands at 320 k-points) on 16 vCPUs (AMD EPYC), summing to 58 s.", "BoltzTraP2, band interpolation and Boltzmann transport, 3 runs (10 atoms, 10 bands): from 4 s (115 irreducible k-points) to 5 s (50 irreducible k-points) on 4 vCPUs (AMD EPYC), summing to 13 s.", "Together these used 18 vCPU-minutes."]}}